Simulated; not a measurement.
{"material": "Zr(0001) on C-ended W₂C(110) (ζ-Fe₂N structure)", "family": "metal films on ceramics with which they would react", "design": {"metal": "Zr(0001)", "substrate": "W2C(110):C"}, "interface": "Zr(0001) on C-ended W₂C(110) (ζ-Fe₂N structure)", "metal_structure": "hcp", "model": "A clean film on a clean face, at 0 K. It is strained to a common cell with at least six of its atoms to a layer, and never to a smaller one or a multiple of that, even where the two lattices match, so it usually meets the face at many different sites. The work of adhesion is the work to part them, or twice the metal's surface energy if that is less. The contact angle follows from it by the Young–Dupré equation.", "method": "r²SCAN+rVV10 with PAW at 450 eV, in the DFT code. The learned potential PET-MAD searched for the face's reconstruction and the film's placing, and DFT relaxed the lowest that it found, with the ceramic's lower half held and the film's outer layers rigid. There is no dipole correction. Each material's crystal and surface energy, and an insulator's band edges, were calculated once beforehand, and aren't among this design's timed runs.", "check_against_measurements": {"summary": "This method failed its check. On 45 pairs that would react, changes in the work of adhesion were 1.3 J/m² from those of liquid drops, mostly read at second hand, where 0.45 was allowed and predicting none gives 0.94. Under half of the large changes had the right sign. The drops' works were divided by 0.78, for temperature. A real drop lies on the products of its reaction, while this film lies on the unreacted crystal. The angle was not scored, and the height and any barrier are unchecked.", "properties": {}}, "warnings": ["This face's ending names its highest atoms, or an ionic crystal's highest cation, which needn't make up its whole outer plane.", "To fit the cell, the film is strained by over 7% in one direction, far more than a thick film would hold. The work to part is that strained film's, while the metal's surface energy, which sets the contact angle and caps the work of adhesion, is the unstrained one."], "caution": "Some of these results are doubtful; see the notes after them.", "work_of_adhesion_J_per_m2": 3.9, "work_to_part_J_per_m2": 4.62, "work_to_part_before_sides_relax_J_per_m2": 6.29, "work_to_part_by_PET_MAD_J_per_m2": 4.47, "given_back_as_sides_relax_J_per_m2": {"film": 1.23, "ceramic": 0.43}, "contact_angle_degrees": 0, "metal_surface_energy_J_per_m2": 1.95, "ceramic_surface_energy_mean_of_both_faces_J_per_m2": 3.34, "first_layer_above_highest_ceramic_atom_angstrom": 1.73, "first_layer_to_nearest_ceramic_atom": {"Zr–W": {"least_angstrom": 2.84, "mean_angstrom": 2.97, "film_atoms": 9, "film_atoms_near_the_least": 9, "near_means_within_angstrom": 0.35}, "Zr–C": {"least_angstrom": 2.25, "mean_angstrom": 2.41, "film_atoms": 9, "film_atoms_near_the_least": 8, "near_means_within_angstrom": 0.35}}, "in_the_top_angstrom_of_a_cell_of_the_bare_face": "4 C and 2 W", "area_angstrom2": 79.8, "film_principal_strains": [0.0711, -0.086], "angle_as_laid_between_film_shortest_in_plane_bond_and_face_shortest_repeat_degrees": 0.0, "k_mesh": [3, 3, 1], "crystals": ["W₂C is indexed in Pbcn, with a = 4.710 Å, b = 6.064 Å, c = 5.195 Å, as DFT relaxed it. It started from the Materials Project's entry mp-2034, which PET-MAD relaxed first."], "structure_relaxed_by_PET_MAD": {"cell_angstrom": [[7.679, -5.195, 0.0], [7.679, 5.195, 0.0], [0.0, 0.0, 30.956]], "elements": ["W", "W", "W", "W", "C", "C", "C", "C", "C", "C", "C", "C", "W", "W", "W", "W", "W", "W", "W", "W", "W", "W", "W", "W", "W", "W", "W", "W", "C", "C", "C", "C", "C", "C", "C", "C", "W", "W", "W", "W", "W", "W", "W", "W", "W", "W", "W", "W", "W", "W", "W", "W", "C", "C", "C", "C", "C", "C", "C", "C", "W", "W", "W", "W", "W", "W", "W", "W", "W", "W", "W", "W", "Zr", "Zr", "Zr", "Zr", "Zr", "Zr", "Zr", "Zr", "Zr", "Zr", "Zr", "Zr", "Zr", "Zr", "Zr", "Zr", "Zr", "Zr", "Zr", "Zr", "Zr", "Zr", "Zr", "Zr", "Zr", "Zr", "Zr", "Zr", "Zr", "Zr", "Zr", "Zr", "Zr", "Zr", "Zr", "Zr"], "positions_angstrom": [[10.63, -2.11, 15.741], [2.981, -2.09, 15.647], [6.808, 4.673, 15.575], [6.798, -0.527, 15.533], [8.688, -1.384, 15.701], [8.733, 3.896, 15.747], [12.538, -1.245, 15.757], [4.887, -1.288, 15.716], [3.71, 1.332, 14.868], [11.358, 1.304, 14.831], [7.531, 1.28, 14.782], [7.548, -3.927, 14.79], [1.812, 0.419, 14.748], [9.446, 0.396, 14.72], [5.634, 2.209, 14.717], [5.606, -3.039, 14.732], [12.107, -0.394, 13.858], [4.423, -0.381, 13.844], [8.267, -2.232, 13.832], [8.304, 2.99, 13.842], [3.224, 2.184, 12.945], [10.89, 2.181, 12.938], [7.052, 0.416, 12.896], [7.045, -4.788, 12.916], [9.708, -0.422, 12.014], [2.033, -0.41, 12.024], [5.871, 3.02, 12.009], [5.864, -2.181, 12.004], [11.631, -1.29, 11.977], [3.951, -1.289, 11.973], [7.793, -1.318, 11.964], [7.8, 3.883, 11.972], [6.629, 1.303, 11.034], [6.629, -3.898, 11.041], [2.794, 1.308, 11.057], [10.47, 1.3, 11.05], [4.704, 0.438, 11.036], [12.383, 0.435, 11.036], [8.548, -3.039, 11.022], [8.55, 2.162, 11.025], [7.377, 4.774, 10.085], [7.377, -0.422, 10.085], [11.216, -2.176, 10.085], [3.537, -2.176, 10.085], [6.082, 2.163, 9.182], [6.082, -3.032, 9.182], [2.242, 0.434, 9.183], [9.921, 0.434, 9.183], [12.62, -0.327, 8.243], [4.942, -0.327, 8.243], [8.781, -2.272, 8.242], [8.781, 2.923, 8.242], [6.859, 3.91, 8.284], [6.859, -1.285, 8.284], [10.698, -1.313, 8.284], [3.019, -1.313, 8.284], [3.2, 1.137, 5.502], [10.879, 1.137, 5.502], [7.039, 1.46, 5.5], [7.039, -3.735, 5.5], [7.689, 0.428, 7.279], [7.689, -4.768, 7.279], [3.85, 2.17, 7.279], [11.529, 2.17, 7.279], [10.107, -0.471, 6.526], [2.428, -0.471, 6.526], [6.268, 3.07, 6.526], [6.268, -2.126, 6.526], [9.094, -3.071, 5.757], [9.094, 2.124, 5.757], [5.256, 0.473, 5.756], [12.934, 0.473, 5.756], [12.078, -4.613, 16.899], [9.32, -5.763, 17.843], [15.658, -3.133, 16.851], [10.378, -2.793, 18.496], [7.73, -3.262, 16.942], [13.253, -1.773, 17.872], [16.31, -5.739, 17.8], [12.867, -7.265, 17.85], [19.264, -4.664, 16.946], [14.818, -4.25, 20.042], [12.029, -5.755, 20.226], [17.787, -2.898, 19.638], [12.409, -2.549, 20.605], [9.413, -4.294, 20.592], [15.18, -1.198, 20.31], [17.691, -5.777, 20.408], [14.962, -7.381, 20.166], [20.536, -4.402, 20.073], [12.54, -4.284, 22.887], [9.981, -6.016, 22.887], [15.1, -2.553, 22.887], [9.981, -2.553, 22.887], [7.421, -4.284, 22.887], [12.54, -0.821, 22.887], [15.1, -6.016, 22.887], [12.54, -7.748, 22.887], [17.66, -4.284, 22.887], [14.247, -4.284, 25.456], [11.687, -6.016, 25.456], [16.806, -2.553, 25.456], [11.687, -2.553, 25.456], [9.128, -4.284, 25.456], [14.247, -0.821, 25.456], [16.806, -6.016, 25.456], [14.247, -7.748, 25.456], [19.366, -4.284, 25.456]]}, "structure_relaxed_by_DFT": {"cell_angstrom": [[7.679, -5.195, 0.0], [7.679, 5.195, 0.0], [0.0, 0.0, 30.956]], "elements": ["W", "W", "W", "W", "C", "C", "C", "C", "C", "C", "C", "C", "W", "W", "W", "W", "W", "W", "W", "W", "W", "W", "W", "W", "W", "W", "W", "W", "C", "C", "C", "C", "C", "C", "C", "C", "W", "W", "W", "W", "W", "W", "W", "W", "W", "W", "W", "W", "W", "W", "W", "W", "C", "C", "C", "C", "C", "C", "C", "C", "W", "W", "W", "W", "W", "W", "W", "W", "W", "W", "W", "W", "Zr", "Zr", "Zr", "Zr", "Zr", "Zr", "Zr", "Zr", "Zr", "Zr", "Zr", "Zr", "Zr", "Zr", "Zr", "Zr", "Zr", "Zr", "Zr", "Zr", "Zr", "Zr", "Zr", "Zr", "Zr", "Zr", "Zr", "Zr", "Zr", "Zr", "Zr", "Zr", "Zr", "Zr", "Zr", "Zr"], "positions_angstrom": [[10.642, -2.107, 15.713], [2.998, -2.098, 15.621], [6.821, 4.665, 15.565], [6.814, -0.518, 15.525], [8.683, -1.406, 15.687], [8.734, 3.869, 15.722], [12.534, -1.229, 15.75], [4.89, -1.276, 15.725], [3.698, 1.328, 14.827], [11.348, 1.306, 14.795], [7.524, 1.282, 14.746], [7.541, -3.925, 14.764], [1.795, 0.404, 14.711], [9.438, 0.374, 14.682], [5.616, 2.23, 14.676], [5.6, -3.018, 14.702], [12.116, -0.395, 13.845], [4.439, -0.399, 13.834], [8.281, -2.229, 13.811], [8.315, 2.989, 13.826], [3.242, 2.168, 12.934], [10.907, 2.168, 12.924], [7.063, 0.418, 12.89], [7.06, -4.78, 12.91], [9.714, -0.417, 11.999], [2.038, -0.407, 12.016], [5.876, 3.018, 11.995], [5.871, -2.185, 11.998], [11.624, -1.29, 11.963], [3.946, -1.288, 11.956], [7.787, -1.317, 11.942], [7.795, 3.884, 11.95], [6.622, 1.296, 11.028], [6.622, -3.906, 11.038], [2.787, 1.311, 11.053], [10.465, 1.307, 11.041], [4.699, 0.437, 11.019], [12.378, 0.431, 11.023], [8.537, -3.037, 11.004], [8.539, 2.16, 11.017], [7.377, 4.774, 10.085], [7.377, -0.422, 10.085], [11.216, -2.176, 10.085], [3.537, -2.176, 10.085], [6.082, 2.163, 9.182], [6.082, -3.032, 9.182], [2.242, 0.434, 9.183], [9.921, 0.434, 9.183], [12.62, -0.327, 8.243], [4.942, -0.327, 8.243], [8.781, -2.272, 8.242], [8.781, 2.923, 8.242], [6.859, 3.91, 8.284], [6.859, -1.285, 8.284], [10.698, -1.313, 8.284], [3.019, -1.313, 8.284], [3.2, 1.137, 5.502], [10.879, 1.137, 5.502], [7.039, 1.46, 5.5], [7.039, -3.735, 5.5], [7.689, 0.428, 7.279], [7.689, -4.768, 7.279], [3.85, 2.17, 7.279], [11.529, 2.17, 7.279], [10.107, -0.471, 6.526], [2.428, -0.471, 6.526], [6.268, 3.07, 6.526], [6.268, -2.126, 6.526], [9.094, -3.071, 5.757], [9.094, 2.124, 5.757], [5.256, 0.473, 5.756], [12.934, 0.473, 5.756], [12.03, -4.588, 16.871], [9.274, -5.715, 17.8], [15.64, -3.133, 16.816], [10.344, -2.724, 18.48], [7.66, -3.298, 16.948], [13.25, -1.763, 17.843], [16.236, -5.762, 17.773], [12.814, -7.244, 17.873], [19.216, -4.654, 16.934], [14.764, -4.25, 20.032], [11.971, -5.706, 20.222], [17.742, -2.864, 19.659], [12.419, -2.489, 20.571], [9.365, -4.291, 20.55], [15.144, -1.184, 20.224], [17.648, -5.745, 20.39], [14.907, -7.367, 20.176], [20.517, -4.39, 20.001], [12.611, -4.268, 22.871], [10.051, -6.0, 22.871], [15.17, -2.536, 22.871], [10.051, -2.536, 22.871], [7.492, -4.268, 22.871], [12.611, -0.805, 22.871], [15.17, -6.0, 22.871], [12.611, -7.732, 22.871], [17.73, -4.268, 22.871], [14.317, -4.268, 25.44], [11.758, -6.0, 25.44], [16.877, -2.536, 25.44], [11.758, -2.536, 25.44], [9.198, -4.268, 25.44], [14.317, -0.804, 25.44], [16.877, -6.0, 25.44], [14.317, -7.731, 25.44], [19.436, -4.268, 25.44]]}, "work_of_adhesion_is_capped": "The calculated work to part is larger than the metal's own work of cohesion, so the work of adhesion is the latter. The work to part is the interface's, and a margin of under about 0.1 J/m² doesn't settle which would break first.", "notes_on_the_results": {"warnings": ["The first layer's atoms have moved sideways against one another by 0.9 Å in rms, so that layer has turned or rearranged under the rest of the film, and the results are for that structure. In PET-MAD this placing takes 4.47 J/m² to part, against a median of 4.41 for all 16.", "By PET-MAD's energies of known phases, these two would react, by 0.43 eV an atom. This is their contact before any new phase has grown."]}, "run_times": ["search of a film's placings with PET-MAD (108 atoms): 161 s on 16 vCPUs (AMD EPYC).", "r²SCAN+rVV10 relaxation of a slab, 5 runs (36 to 108 atoms): 137 to 611 s each on 16 vCPUs (Intel Xeon)."]}